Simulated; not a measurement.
{"formula": "CaMgPdGa2", "space_group": "Imm2", "property": "orbital make-up of the electronic states", "method": {"name": "r²SCAN, with Löwdin's projections of the states", "program": "our DFT code", "known_error": "In our tests on 61 crystals, our DFT code and VASP agreed within 0.05 eV on a centre and 1 point on a share nine times in ten, but another choice of orbitals often changes a share by 10 to 60% of itself, and typically moves a centre by 0.1 eV, or by 0.3 for an early metal's d and 0.7 for a metal's p."}, "notes": ["Our DFT code projects the states on free atoms' orbitals, made orthogonal by Löwdin's method, and our own script averages over energy, so counts and shares are approximate.", "A shell's centre is the mean energy of the middle 80% of its filled states, over all its element's atoms, and its marks are the means around their 10% and 90% points. Its count includes its share of the bonds, so a formally empty shell has one too.", "Energies are from the Fermi level, and states are counted down to −12 eV, or −17 for Ga 4s and Ga 4p. A shell may have gaps between its marks, so its centre is a mean and needn't be a level. Weight in a distant band can pull a mark far out, and the centre too.", "Densities of states are of both spins, and are converged to about 5%, except beside narrow peaks and in dips. Those at the Fermi level are averaged over about 0.1 eV, so beside a steep edge they take in its tail.", "The rest of the states lies in shells that aren't named, such as most elements' outer s, or in no orbital, as between the atoms. Most metals' empty p shells aren't projected on, so their neighbours' counts and shares take in part of that weight.", "The empty d shell of Ca is projected on for the shares, and not for the counts.", "The d shell of Ca is wide enough to take in part of the neighbours' states, so its weight at the Fermi level can be too high."], "structure": {"cell": {"a": 4.173, "b": 4.278, "c": 11.316}, "sites": [["Ca", "2a", 0, 0, 0], ["Mg", "2b", 0, 0.5, 0.2472], ["Pd", "2a", 0, 0, 0.6113], ["Ga", "2a", 0, 0, 0.3934], ["Ga", "2b", 0, 0.5, 0.7453]], "relaxed_in": "r²SCAN", "starting_structure": "a calculated one from the Alexandria database"}, "values": {"filled_shells": {"Pd 4d": {"electrons_per_atom": 9.5, "centre_eV": -3.31, "lower_mark_eV": -4.1, "upper_mark_eV": -2.2}, "Ga 4s": {"electrons_per_atom": 1.3, "centre_eV": -6.28, "lower_mark_eV": -8.7, "upper_mark_eV": -1.9}, "Ga 4p": {"electrons_per_atom": 2.7, "centre_eV": -2.5, "lower_mark_eV": -6.2, "upper_mark_eV": -0.4}}, "states_at_the_fermi_level_per_eV_per_atom": 0.54, "mean_states_per_eV_per_atom_in_ranges_from_the_fermi_level": {"−1.5 to 0 eV": 0.45, "−0.3 to 0 eV": 0.47, "0 to 0.3 eV": 0.5, "0 to 1.5 eV": 0.36}, "shares_at_the_fermi_level_percent": {"Ga 4p": 51, "Ca 3d": 20, "Pd 4d": 8, "Ga 4s": 4, "the rest": 17}, "states_at_the_fermi_level_per_eV_per_atom_of_its_element": {"Ca 3d": 0.54, "Pd 4d": 0.22, "Ga 4s": 0.057, "Ga 4p": 0.69}}, "ground_state": {"method": "r²SCAN", "program": "our DFT code", "energy_above_hull_meV_per_atom": 81, "magnetic_order": "none"}, "notes_on_the_results": {"notes": ["Within 1.5 eV of the Fermi level the density of states, per eV and atom and averaged over about 0.1 eV, is highest (0.54) at the Fermi level. Within 1.5 eV of the Fermi level it is lowest (0.25) at +1.40 eV."]}, "run_times": {"this_property": ["Our DFT code, r²SCAN single point with density of states, 2 runs (5 atoms, 9×9×9 k-mesh, 17×17×17 k-mesh for the density of states): 20 to 32 s each on 16 vCPUs (AMD EPYC).", "Of these, the runs added for the analysis of the shells (methods run: r²SCAN) used 5.3 vCPU-minutes.", "Of these, the runs added for the analysis of the Fermi level (methods run: r²SCAN) used 8.5 vCPU-minutes.", "A calculation may also rest on runs that weren't added for it."]}}